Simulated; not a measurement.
{"formula": "BaCaCo2F8", "space_group": "P-1", "property": "effective masses", "method": {"name": "r²SCAN+U without spin–orbit coupling or phonons, as the bare bands' conductivity masses, averaged over each edge's carriers at 300 K", "program": "The DFT code and BoltzTraP2 26.3.1"}, "notes": ["A carrier's mass is the harmonic mean over directions.", "The distance to the next band is the least at one k-point, among the states within 0.1 eV of the edge.", "The moments are held in their order, which a real crystal may have lost at 300 K. Another order, even of nearly the same energy, can halve or double a heavy mass.", "Values are capped at 50 mₑ. A heavier mass is only rough, and the interpolation's noise can make it far too light.", "These masses can depend strongly on the U, and with the same U two codes differed by a quarter in one of our tests. Real carriers in such a crystal may hop as small polarons, which are left out.", "The remaining notes are on the crystal's structure and ground state.", "In our tests on five chlorides and bromides, the gap in r²SCAN with a U was up to 1.5 eV too narrow. We have tested no fluoride, whose gap may be several eV too narrow.", "r²SCAN+U can choose the wrong magnetic order, or give one to a crystal that really has none."], "caution": "Some of these results are doubtful; see the notes after them.", "values": {"electron_mass_mₑ": "over 50", "electron_masses_by_direction_mₑ": {"at 16° from [110]": "over 50", "at 9° from the normal to the ab plane": "over 50", "at 4° from [1−10]": "over 50"}, "electron_density_of_states_mass_mₑ": 15, "effective_density_of_conduction_states_at_300_K_per_cm3": 1.4e+21, "distance_to_the_next_conduction_band_of_its_spin_eV": 0.01, "hole_mass_mₑ": "over 50", "hole_masses_by_direction_mₑ": {"at 30° from the normal to the bc plane": "over 50", "at 8° from [11−1]": "over 50", "at 22° from [011]": "over 50"}, "hole_density_of_states_mass_mₑ": 43, "effective_density_of_valence_states_at_300_K_per_cm3": 7e+21, "distance_to_the_next_valence_band_of_its_spin_eV": 0.0}, "structure": {"cell": {"a": 4.018, "b": 5.278, "c": 8.448, "alpha": 84.27, "beta": 89.78, "gamma": 82.49}, "sites": [["Ba", "1a", 0, 0, 0], ["Ca", "1b", 0, 0, 0.5], ["Co", "2i", 0.4321, 0.4559, 0.6911], ["F", "2i", 0.0641, 0.701, 0.3106], ["F", "2i", 0.121, 0.7631, 0.7399], ["F", "2i", 0.4461, 0.2611, 0.4898], ["F", "2i", 0.447, 0.2822, 0.9082]], "relaxed_in": "r²SCAN+U (U = 2.3 eV on Co)", "starting_structure": "a calculated one from the Alexandria database"}, "ground_state": {"method": "r²SCAN+U", "program": "dft", "energy_above_hull_meV_per_atom": 82, "magnetic_order": "antiferromagnetic"}, "notes_on_the_results": {"notes": ["Electrons: 53 mₑ at 16° from [110], 93 at 9° from the normal to the ab plane and 140 at 4° from [1−10], with a harmonic mean of 81. Their density-of-states mass, with all bands and valleys, is 14.9 mₑ. At the edge's own wavevector, the next band of its spin lies 0.07 eV higher. Among the states within 0.1 eV of the edge, that vertical distance falls to about 0.01 eV.", "Holes: 160 mₑ at 30° from the normal to the bc plane, 190 at 8° from [11−1] and 390 at 22° from [011], with a harmonic mean of 220. Their density-of-states mass, with all bands and valleys, is 42.7 mₑ. At the edge's own wavevector, the next band of its spin lies 0.03 eV lower. Among the states within 0.1 eV of the edge, that vertical distance falls to zero.", "The magnetic cell is twice as large as the crystal's primitive cell. That folds the bands, so the next band can be the same one, brought from another wavevector."], "on_the_method": {"known_error": "We have no test on magnets or on bands as narrow as its electrons' and holes', whose masses depend strongly on the functional and the U, and whose real carriers often hop as small polarons."}}, "run_times": {"this_property": ["r²SCAN+U single point with band energies, 5 runs (24 atoms, 120 k-points, spin-polarised): from 30 s (bands at 1 k-point) to 2.0 min (bands at 320 k-points) on 16 vCPUs (AMD EPYC), summing to 6.2 min.", "BoltzTraP2, band interpolation and Boltzmann transport (24 atoms, 16 bands, 89 irreducible k-points): 7 s on 4 vCPUs (AMD EPYC).", "Together these used 1.7 vCPU-hours."]}}